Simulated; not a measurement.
{"formula": "SiC", "space_group": "P6_3mc", "property": "a dopant's or impurity's charge states, levels and formation energy", "of": {"defect": "interstitial Ta"}, "series": ["Guests between the atoms in SiC (P6_3mc)", "Ta between the atoms in different crystals"], "results": {"r²SCAN": {"method": {"name": "r²SCAN supercell at one k-point, searched from several starting structures in PBEsol, with more supplied afterwards, corrected for its size, and set against HSE06's band edges, with the energies of the states that are stable or nearly so from a larger supercell of 184 atoms", "program": "VASP 6.6.1 for the supercells and the alignment of the band edges, and our DFT code for the host's permittivities, gap in HSE06 and competing phases, with our own scripts for the search, the relaxations and the size correction", "known_error": "As it's run here, against 10 measured levels of interstitials (all in Si or Ge), this method was 0.08 eV off on average, or 7% of the gap (18% at worst), where guessing mid-gap is 27% off. Any that it didn't find in the gap (2) count as at its edge. That passed our mark. As it's run here, against 33 measured levels of 4d and 5d metals on a site (21 in Si or Ge), this method was 0.18 eV off on average, or 14% of the gap (35% at worst), and mostly too high, where guessing mid-gap is 26% off. Any that it didn't find in the gap (5) count as at its edge. That passed our mark. The tests of the method as it's run here weren't blind: the calculation, and our rules for which values count, were refined after results on those cases had been seen, though nothing was fitted to them. Formation energies were checked only for 8 interstitial 3d metals in Si, and were 0.43 eV (16%) from measured ones on average, and mostly too low.", "formation_energies": "They are VASP's, all lowered by 0.14 eV, which is our DFT code's difference from it on single points at a charge of +2, each with its own elements. That is because VASP's PAW files here are lighter."}, "values": {"host_band_gap_in_HSE06_eV": 3.14, "stable_charges": [5, 4, 3, 2, 1, 0, -1], "transition_levels": [{"charges": "+5/+4", "above_valence_band_eV": 0.25, "below_conduction_band_eV": 2.89}, {"charges": "+4/+3", "above_valence_band_eV": 0.74, "below_conduction_band_eV": 2.4}, {"charges": "+3/+2", "above_valence_band_eV": 1.14, "below_conduction_band_eV": 1.99}, {"charges": "+2/+1", "above_valence_band_eV": 1.75, "below_conduction_band_eV": 1.39}, {"charges": "+1/0", "above_valence_band_eV": 2.48, "below_conduction_band_eV": 0.65}, {"charges": "0/-1", "above_valence_band_eV": 2.82, "below_conduction_band_eV": 0.32}], "formation_energy_with_fermi_level_at_valence_band_top_eV": {"+5": 5.21, "+4": 5.46, "+3": 6.19, "+2": 7.34, "+1": 9.08, "0": 11.57, "-1": 14.39}, "formation_energy_with_fermi_level_in_mid_gap_eV": 10.48, "growth_for_these_energies": {"favours_the_defect": "most", "chemical_potentials_from_elements_at_0_K_eV": {"Ta": -0.98}, "in_equilibrium_with": ["solid TaSi₂ from the Materials Project", "solid Ta₆C₅ (structure by analogy)"]}, "unpaired_electrons": {"+5": 0, "+4": 1, "+3": null, "+2": 1, "+1": null, "0": 1, "-1": 0}, "capture_of_a_carrier": {"charge_before": 1, "captures": "hole", "zero_phonon_line_eV": 1.75, "relaxation_energy_eV": 0.33, "mean_phonon_energy_meV": 90, "huang_rhys_factor": 3.6, "classical_barrier_to_nonradiative_capture_eV": 1.55, "emission_peak_if_radiative_eV": 1.42, "emission_width_at_300_K_eV": 0.42}}, "bader_charges": {"method": "Bader's partition of r²SCAN's density in our DFT code, on VASP's structures and spins, in units of e. They are usually much smaller than formal charges.", "by_the_cell's_charge": {"+5": {"guest": 2.15, "nearest_neighbours": [{"element": "C", "count": 4, "mean_charge": -2.6, "in_the_perfect_crystal": -2.89}]}, "+4": {"guest": 1.95, "nearest_neighbours": [{"element": "C", "count": 4, "mean_charge": -2.73, "in_the_perfect_crystal": -2.89}]}, "+3": {"guest": 1.36, "nearest_neighbours": [{"element": "Si", "count": 1, "mean_charge": 2.51, "in_the_perfect_crystal": 2.89}, {"element": "C", "count": 5, "mean_charge": -2.65, "in_the_perfect_crystal": -2.89}]}, "+2": {"guest": 1.07, "nearest_neighbours": [{"element": "Si", "count": 3, "mean_charge": 2.64, "in_the_perfect_crystal": 2.89}, {"element": "C", "count": 5, "mean_charge": -2.69, "in_the_perfect_crystal": -2.89}]}, "+1": {"guest": 0.7, "nearest_neighbours": [{"element": "Si", "count": 5, "mean_charge": 2.69, "in_the_perfect_crystal": 2.89}, {"element": "C", "count": 6, "mean_charge": -2.72, "in_the_perfect_crystal": -2.89}]}, "0": {"guest": 0.5, "nearest_neighbours": [{"element": "Si", "count": 6, "mean_charge": 2.7, "in_the_perfect_crystal": 2.89}, {"element": "C", "count": 6, "mean_charge": -2.75, "in_the_perfect_crystal": -2.89}]}, "−1": {"guest": 0.36, "nearest_neighbours": [{"element": "Si", "count": 6, "mean_charge": 2.64, "in_the_perfect_crystal": 2.89}, {"element": "C", "count": 6, "mean_charge": -2.76, "in_the_perfect_crystal": -2.89}]}}}, "second_code": {"method": "Our DFT code repeated the stable states in r²SCAN as single points on VASP's structures and spins, with its own PAW files and its own energies of the elements. It then searched each for a lower electronic state, with the spin free and the atoms held. The structures, the band edges, any change in a larger supercell and any hydrogen-like estimate are taken from the first calculation, so those aren't checked.", "levels_above_valence_band": {"(+5/+4)": {"VASP_eV": 0.25, "dft_eV": 0.28, "difference_as_percent_of_the_gap": 1.0}, "(+4/+3)": {"VASP_eV": 0.74, "dft_eV": 0.72, "difference_as_percent_of_the_gap": -0.6}, "(+3/+2)": {"VASP_eV": 1.14, "dft_eV": 1.15, "difference_as_percent_of_the_gap": 0.2}, "(+2/+1)": {"VASP_eV": 1.75, "dft_eV": 1.74, "difference_as_percent_of_the_gap": -0.2}, "(+1/0)": {"VASP_eV": 2.48, "dft_eV": 2.46, "difference_as_percent_of_the_gap": -0.9}, "(0/−1)": {"VASP_eV": 2.82, "dft_eV": 2.81, "difference_as_percent_of_the_gap": -0.4}}, "formation_energy_from_the_elements_in_mid_gap": {"VASP_eV": 9.63, "dft_eV": 9.5, "difference_as_percent": -1.4}, "search_by_charge": {"+5": "It found no state more than 0.05 eV lower.", "+4": "It found no state more than 0.05 eV lower.", "+3": "It found no state more than 0.05 eV lower.", "+2": "It found no state more than 0.05 eV lower.", "+1": "It found no state more than 0.05 eV lower.", "0": "It found no state more than 0.05 eV lower.", "−1": "It found no state more than 0.05 eV lower."}}, "g0w0": {"method": "Our DFT code ran G₀W₀ from r²SCAN, without spin–orbit coupling, on the host's own cell, with a k-mesh of 6×6×2, and on the defect's closed shells, with the supercell's 96 sites and one k-point. A closed shell's quasiparticle gives the level with the atoms held, and our own code corrects that for the cell's size, taking its charge as a point. VASP's energy of the relaxation that follows is added where an electron leaves, and subtracted where one arrives. A level that takes several electrons at once is the mean of its steps. These levels weren't converged in the cell's size or checked against measurements, and a d or f level can depend strongly on the functional from which G₀W₀ starts.", "host's_gap_eV": 3.47, "levels": {"(+5/+4)": {"r²SCAN's_level_as_percent_of_HSE06's_gap": 8, "G₀W₀'s_level_above_its_valence_band_eV": 0.25, "as_percent_of_its_gap": 7, "steps": [{"from_charge": 5, "to_charge": 4, "G₀W₀'s_level_with_the_atoms_held_eV": 0.66, "r²SCAN's_relaxation_energy_eV": 0.39, "change_in_a_larger_supercell_eV": -0.03}]}, "(+4/+3)": {"r²SCAN's_level_as_percent_of_HSE06's_gap": 23, "G₀W₀'s_level_above_its_valence_band_eV": 0.72, "as_percent_of_its_gap": 21, "steps": [{"from_charge": 3, "to_charge": 4, "G₀W₀'s_level_with_the_atoms_held_eV": -0.04, "r²SCAN's_relaxation_energy_eV": 0.71, "change_in_a_larger_supercell_eV": 0.05, "doubt": "The guest has a host atom's site at a charge of +4 but not at +3, so this relaxation energy includes that rearrangement."}]}, "(+3/+2)": {"r²SCAN's_level_as_percent_of_HSE06's_gap": 36, "G₀W₀'s_level_above_its_valence_band_eV": 1.23, "as_percent_of_its_gap": 35, "steps": [{"from_charge": 3, "to_charge": 2, "G₀W₀'s_level_with_the_atoms_held_eV": 1.63, "r²SCAN's_relaxation_energy_eV": 0.43, "change_in_a_larger_supercell_eV": 0.02}]}, "(+2/+1)": {"r²SCAN's_level_as_percent_of_HSE06's_gap": 56, "G₀W₀'s_level_above_its_valence_band_eV": 1.83, "as_percent_of_its_gap": 53, "steps": [{"from_charge": 1, "to_charge": 2, "G₀W₀'s_level_with_the_atoms_held_eV": 1.51, "r²SCAN's_relaxation_energy_eV": 0.33, "change_in_a_larger_supercell_eV": -0.01}]}, "(+1/0)": {"r²SCAN's_level_as_percent_of_HSE06's_gap": 79, "G₀W₀'s_level_above_its_valence_band_eV": 2.54, "as_percent_of_its_gap": 73, "steps": [{"from_charge": 1, "to_charge": 0, "G₀W₀'s_level_with_the_atoms_held_eV": 2.87, "r²SCAN's_relaxation_energy_eV": 0.38, "change_in_a_larger_supercell_eV": 0.05}]}, "(0/−1)": {"r²SCAN's_level_as_percent_of_HSE06's_gap": 90, "G₀W₀'s_level_above_its_valence_band_eV": 2.93, "as_percent_of_its_gap": 85, "steps": [{"from_charge": -1, "to_charge": 0, "G₀W₀'s_level_with_the_atoms_held_eV": 2.59, "r²SCAN's_relaxation_energy_eV": 0.39, "change_in_a_larger_supercell_eV": -0.05}]}}}}, "HSE06": {"method": {"name": "HSE06 supercell at one k-point, with the atoms relaxed from where r²SCAN left them after a search in PBEsol, and from the structures that were supplied afterwards, and corrected for its size, with r²SCAN's changes of energy in a larger supercell of 184 atoms", "program": "Our DFT code, after the semilocal runs in VASP 6.6.1, with our own scripts for the search, the relaxations and the size correction", "known_error": "As it's run here, against 9 measured levels of interstitials (all in Si or Ge), this method was 0.13 eV off on average, or 12% of the gap (28% at worst), where guessing mid-gap is 26% off. Any that it didn't find in the gap (2) count as at its edge. That missed our pass mark, since it lacked over a fifth of the levels. It gave no value for 1 more. As it's run here, against 33 measured levels of 4d and 5d metals on a site (21 in Si or Ge), this method was 0.12 eV off on average, or 10% of the gap (32% at worst), and mostly too high, where guessing mid-gap is 26% off. Any that it didn't find in the gap (6) count as at its edge. That passed our mark. The tests of the method as it's run here weren't blind: the calculation, and our rules for which values count, were refined after results on those cases had been seen, though nothing was fitted to them."}, "values": {"host_band_gap_eV": 3.14, "stable_charges": [5, 4, 3, 2, 1, 0, -1], "transition_levels": [{"charges": "+5/+4", "above_valence_band_eV": 0.16, "below_conduction_band_eV": 2.98}, {"charges": "+4/+3", "above_valence_band_eV": 0.56, "below_conduction_band_eV": 2.58}, {"charges": "+3/+2", "above_valence_band_eV": 1.11, "below_conduction_band_eV": 2.03}, {"charges": "+2/+1", "above_valence_band_eV": 1.66, "below_conduction_band_eV": 1.47}, {"charges": "+1/0", "above_valence_band_eV": 2.36, "below_conduction_band_eV": 0.78}, {"charges": "0/-1", "above_valence_band_eV": 2.71, "below_conduction_band_eV": 0.42}], "capture_of_a_carrier": {"charge_before": 1, "captures": "hole", "zero_phonon_line_eV": 1.66, "relaxation_energy_eV": 0.32, "mean_phonon_energy_meV": 89, "huang_rhys_factor": 3.6, "classical_barrier_to_nonradiative_capture_eV": 1.41, "emission_peak_if_radiative_eV": 1.34, "emission_width_at_300_K_eV": 0.41}}}, "DD-RSH-CAM": {"method": {"name": "DD-RSH-CAM supercell at one k-point, with the atoms relaxed from where r²SCAN left them after a search in PBEsol, and from the structures that were supplied afterwards, and corrected for its size, with r²SCAN's changes of energy in a larger supercell of 184 atoms", "program": "Our DFT code, after the semilocal runs in VASP 6.6.1, with our own scripts for the search, the relaxations and the size correction", "known_error": "As it's run here, against 9 measured levels of interstitials (all in Si or Ge), this method was 0.23 eV off on average, or 20% of the gap (54% at worst), and mostly too high, where guessing mid-gap is 26% off. Any that it didn't find in the gap (2) count as at its edge. That missed our pass mark, since it lacked over a fifth of the levels. It gave no value for 1 more. As it's run here, against 31 measured levels of 4d and 5d metals on a site (21 in Si or Ge), this method was 0.17 eV off on average, or 13% of the gap (32% at worst), and mostly too high, where guessing mid-gap is 25% off. Any that it didn't find in the gap (6) count as at its edge. That passed our mark. It gave no value for 2 more. The tests of the method as it's run here weren't blind: the calculation, and our rules for which values count, were refined after results on those cases had been seen, though nothing was fitted to them."}, "values": {"host_band_gap_eV": 3.34, "stable_charges": [5, 4, 3, 2, 1, 0, -1], "transition_levels": [{"charges": "+5/+4", "above_valence_band_eV": 0.28, "below_conduction_band_eV": 3.06}, {"charges": "+4/+3", "above_valence_band_eV": 0.71, "below_conduction_band_eV": 2.62}, {"charges": "+3/+2", "above_valence_band_eV": 1.22, "below_conduction_band_eV": 2.12}, {"charges": "+2/+1", "above_valence_band_eV": 1.78, "below_conduction_band_eV": 1.56}, {"charges": "+1/0", "above_valence_band_eV": 2.47, "below_conduction_band_eV": 0.87}, {"charges": "0/-1", "above_valence_band_eV": 2.83, "below_conduction_band_eV": 0.5}], "capture_of_a_carrier": {"charge_before": 1, "captures": "hole", "zero_phonon_line_eV": 1.78, "relaxation_energy_eV": 0.32, "mean_phonon_energy_meV": 89, "huang_rhys_factor": 3.6, "classical_barrier_to_nonradiative_capture_eV": 1.67, "emission_peak_if_radiative_eV": 1.46, "emission_width_at_300_K_eV": 0.41}}}}, "agreement": "The functionals r²SCAN, HSE06 and DD-RSH-CAM agree that this defect can turn positive (a donor level) or negative (an acceptor level), and that it is stable at a charge of +5, +4, +3, +2, +1, 0 and −1. A level counts here however deep it is, and needn't dope the crystal. Of the levels that can be compared, (+4/+3) differs most: r²SCAN, HSE06 and DD-RSH-CAM put it 24%, 18% and 21% of the way up their gaps, and differ by 6% of the gap. These results aren't independent: they share the structures that were supplied, the hybrids otherwise start from r²SCAN's structures and spins, or from each other's, and try no other charge, and r²SCAN takes HSE06's band edges.", "formation_energy_from_the_elements_in_mid_gap": {"about": "The guest comes from its element at 0 K, and any atom that it replaces returns to its own, so no compound limits their chemical potentials. The Fermi level is in the middle of HSE06's gap, and each method has its own lowest charge there. The elements have r²SCAN's structures and magnetic orders in each method, but for weak moments and moves worth under 0.05 eV, and any change that r²SCAN found in a larger supercell is added in each. Unless it's noted otherwise, the r²SCAN and rev-vdW-DF2 values are VASP's, shifted by our DFT code's difference from it on single points in r²SCAN. The HSE06 value comes from the same code and supercells as its levels, with no dispersion forces. The rev-vdW-DF2 value comes from single points in VASP on r²SCAN's structures and spins, at each charge within 0.5 eV of the lowest in r²SCAN. HSE06's and rev-vdW-DF2's formation energies haven't been checked against measurements. HSE06's value rests on elemental Ta, and a hybrid is poorly suited to a metal with partly filled d bands.", "r²SCAN": {"program": "VASP, shifted towards our DFT code", "charge": 2, "energy_eV": 9.5}, "HSE06": {"program": "our DFT code", "charge": 2, "energy_eV": 9.52, "by_charge_with_fermi_level_at_valence_band_top_eV": {"+5": 4.56, "+4": 4.72, "+3": 5.28, "+2": 6.38, "+1": 8.05, "0": 10.41, "−1": 13.12}}, "rev-vdW-DF2": {"program": "VASP, shifted towards our DFT code", "charge": 2, "energy_eV": 9.5}, "agreement": {"on_the_sign": "they agree", "spread_eV": 0.02, "spread_as_percent_of_the_mean_size": 0}}, "explaining_quantities": {"about": "These are for the first supercell, and the charges that came out stable, except those whose energy is only an estimate. Each functional relaxes from the last one's structure, and stops once it's predicted to gain under 8 meV more (16 in r²SCAN, after its first step), so distances may be a few hundredths of an Å off its own minimum, or still the last one's. One k-point can split bonds that should be equal, by as much as 6% for a soft centre in a narrow gap, and so a splitting of that size doesn't show a real distortion. A guest's move off its site may be false too. Orbitals are Kohn–Sham ones at the supercell's one k-point, which misses the band edges, and count from that functional's own valence-band top with no correction for the cell's charge, so they aren't transition levels. The nearest atoms needn't all be bonded.", "host_band_edges_on_r²SCAN's_structure_with_the_mean_potentials_aligned": {"r²SCAN": {"valence_band_top_eV": 0.0, "conduction_band_bottom_eV": 2.61}, "HSE06": {"valence_band_top_eV": -0.48, "conduction_band_bottom_eV": 2.66}}, "host_static_permittivity_in_r²SCAN_principal_values": [9.8, 9.8, 10.4], "r²SCAN": {"moments_and_shares": "within VASP's atomic spheres", "by_charge": {"+5": {"no_atom_moved_in_this_functional": true, "nearest_atoms_Å": {"C": [1.97, 1.97, 2.09, 2.23]}, "largest_move_of_a_host_atom_Å": 2.13, "the_cell's_moment_μB": 0, "highest_filled_orbital": {"eV": -0.36, "percent_on_the_guest": 1}, "lowest_empty_orbital": {"eV": 1.48, "percent_on_the_guest": 66}}, "+4": {"nearest_atoms_Å": {"C": [1.99, 1.99, 2.17, 2.38]}, "largest_move_of_a_host_atom_Å": 2.12, "the_cell's_moment_μB": 1, "moment_on_the_guest_μB": 0.49, "highest_filled_orbital": {"eV": 0.75, "percent_on_the_guest": 64}, "lowest_empty_orbital": {"eV": 1.72, "percent_on_the_guest": 64}}, "+3": {"is_settled": false, "nearest_atoms_Å": {"C": [1.93, 2.19, 2.2, 2.33, 2.33], "Si": [2.28]}, "largest_move_of_a_host_atom_Å": 0.65, "the_cell's_moment_μB": 0, "highest_filled_orbital": {"eV": 0.76, "percent_on_the_guest": 49}, "lowest_empty_orbital": {"eV": 1.73, "percent_on_the_guest": 56}}, "+2": {"nearest_atoms_Å": {"C": [2.04, 2.2, 2.2, 2.35, 2.36, 2.52], "Si": [2.27, 2.33, 2.33, 2.5, 2.5]}, "largest_move_of_a_host_atom_Å": 0.56, "the_cell's_moment_μB": 1, "moment_on_the_guest_μB": 0.4, "highest_filled_orbital": {"eV": 1.21, "percent_on_the_guest": 54}, "lowest_empty_orbital": {"eV": 1.92, "percent_on_the_guest": 56}}, "+1": {"is_settled": false, "nearest_atoms_Å": {"C": [2.12, 2.21, 2.21, 2.37, 2.37, 2.47], "Si": [2.27, 2.28, 2.28, 2.48, 2.48, 2.64]}, "largest_move_of_a_host_atom_Å": 0.49, "the_cell's_moment_μB": 0, "highest_filled_orbital": {"eV": 1.59, "percent_on_the_guest": 54}, "lowest_empty_orbital": {"eV": 2.4, "percent_on_the_guest": 42}}, "0": {"nearest_atoms_Å": {"C": [2.2, 2.2, 2.2, 2.37, 2.37, 2.38], "Si": [2.26, 2.26, 2.26, 2.45, 2.45, 2.47]}, "largest_move_of_a_host_atom_Å": 0.27, "the_cell's_moment_μB": 1, "moment_on_the_guest_μB": 0.34, "highest_filled_orbital": {"eV": 1.8, "percent_on_the_guest": 53}, "lowest_empty_orbital": {"eV": 2.47, "percent_on_the_guest": 54}}, "-1": {"nearest_atoms_Å": {"C": [2.21, 2.21, 2.22, 2.38, 2.38, 2.38], "Si": [2.27, 2.27, 2.28, 2.39, 2.39, 2.4]}, "largest_move_of_a_host_atom_Å": 0.28, "the_cell's_moment_μB": 0, "highest_filled_orbital": {"eV": 1.94, "percent_on_the_guest": 51}, "lowest_empty_orbital": {"eV": 3.03, "percent_on_the_guest": 6}}}}, "HSE06": {"moments_and_shares": "Hirshfeld's and Voronoi's, in our DFT code", "by_charge": {"+5": {"nearest_atoms_Å": {"C": [1.95, 1.95, 2.09, 2.21]}, "largest_move_of_a_host_atom_Å": 2.12, "the_cell's_moment_μB": 0, "highest_filled_orbital": {"eV": -0.37, "percent_on_the_guest": 0}, "lowest_empty_orbital": {"eV": 2.18, "percent_on_the_guest": 36}}, "+4": {"nearest_atoms_Å": {"C": [1.98, 1.98, 2.17, 2.38]}, "largest_move_of_a_host_atom_Å": 2.12, "the_cell's_moment_μB": 1, "moment_on_the_guest_μB": 0.53, "highest_filled_orbital": {"eV": 0.84, "percent_on_the_guest": 42}, "lowest_empty_orbital": {"eV": 2.41, "percent_on_the_guest": 32}}, "+3": {"nearest_atoms_Å": {"C": [1.92, 2.18, 2.18, 2.32, 2.32], "Si": [2.27]}, "largest_move_of_a_host_atom_Å": 0.63, "the_cell's_moment_μB": 0, "highest_filled_orbital": {"eV": 0.87, "percent_on_the_guest": 28}, "lowest_empty_orbital": {"eV": 2.44, "percent_on_the_guest": 27}}, "+2": {"nearest_atoms_Å": {"C": [2.03, 2.19, 2.19, 2.34, 2.34, 2.49], "Si": [2.27, 2.33, 2.33, 2.5, 2.5]}, "largest_move_of_a_host_atom_Å": 0.55, "the_cell's_moment_μB": 1, "moment_on_the_guest_μB": 0.39, "highest_filled_orbital": {"eV": 1.38, "percent_on_the_guest": 29}, "lowest_empty_orbital": {"eV": 2.6, "percent_on_the_guest": 26}}, "+1": {"nearest_atoms_Å": {"C": [2.11, 2.21, 2.21, 2.35, 2.35, 2.44], "Si": [2.27, 2.26, 2.27, 2.49, 2.5]}, "largest_move_of_a_host_atom_Å": 0.48, "the_cell's_moment_μB": 0, "highest_filled_orbital": {"eV": 1.73, "percent_on_the_guest": 28}, "lowest_empty_orbital": {"eV": 2.99, "percent_on_the_guest": 10}}, "0": {"nearest_atoms_Å": {"C": [2.2, 2.2, 2.2, 2.35, 2.35, 2.35], "Si": [2.24, 2.24, 2.25, 2.47, 2.47, 2.48]}, "largest_move_of_a_host_atom_Å": 0.26, "the_cell's_moment_μB": 1, "moment_on_the_guest_μB": 0.37, "highest_filled_orbital": {"eV": 1.95, "percent_on_the_guest": 27}, "lowest_empty_orbital": {"eV": 3.11, "percent_on_the_guest": 22}}, "-1": {"nearest_atoms_Å": {"C": [2.21, 2.21, 2.21, 2.36, 2.36, 2.37], "Si": [2.26, 2.27, 2.27, 2.39, 2.39, 2.41]}, "largest_move_of_a_host_atom_Å": 0.28, "the_cell's_moment_μB": 0, "highest_filled_orbital": {"eV": 2.08, "percent_on_the_guest": 25}, "lowest_empty_orbital": {"eV": 3.56, "percent_on_the_guest": 1}}}}, "DD-RSH-CAM": {"moments_and_shares": "Hirshfeld's and Voronoi's, in our DFT code", "by_charge": {"+5": {"nearest_atoms_Å": {"C": [1.96, 1.95, 2.1, 2.21]}, "largest_move_of_a_host_atom_Å": 2.13, "the_cell's_moment_μB": 0, "highest_filled_orbital": {"eV": -0.38, "percent_on_the_guest": 0}, "lowest_empty_orbital": {"eV": 2.44, "percent_on_the_guest": 35}}, "+4": {"nearest_atoms_Å": {"C": [1.98, 1.98, 2.18, 2.38]}, "largest_move_of_a_host_atom_Å": 2.12, "the_cell's_moment_μB": 1, "moment_on_the_guest_μB": 0.54, "highest_filled_orbital": {"eV": 0.82, "percent_on_the_guest": 41}, "lowest_empty_orbital": {"eV": 2.66, "percent_on_the_guest": 31}}, "+3": {"nearest_atoms_Å": {"C": [1.92, 2.18, 2.18, 2.32, 2.32], "Si": [2.27]}, "largest_move_of_a_host_atom_Å": 0.63, "the_cell's_moment_μB": 0, "highest_filled_orbital": {"eV": 0.87, "percent_on_the_guest": 28}, "lowest_empty_orbital": {"eV": 2.7, "percent_on_the_guest": 26}}, "+2": {"nearest_atoms_Å": {"C": [2.03, 2.19, 2.19, 2.34, 2.34, 2.49], "Si": [2.27, 2.33, 2.33, 2.5, 2.5]}, "largest_move_of_a_host_atom_Å": 0.54, "the_cell's_moment_μB": 1, "moment_on_the_guest_μB": 0.39, "highest_filled_orbital": {"eV": 1.34, "percent_on_the_guest": 28}, "lowest_empty_orbital": {"eV": 2.85, "percent_on_the_guest": 26}}, "+1": {"nearest_atoms_Å": {"C": [2.11, 2.21, 2.21, 2.35, 2.36, 2.44], "Si": [2.27, 2.27, 2.27, 2.49, 2.5, 2.64]}, "largest_move_of_a_host_atom_Å": 0.48, "the_cell's_moment_μB": 0, "highest_filled_orbital": {"eV": 1.7, "percent_on_the_guest": 28}, "lowest_empty_orbital": {"eV": 3.23, "percent_on_the_guest": 8}}, "0": {"nearest_atoms_Å": {"C": [2.19, 2.2, 2.2, 2.35, 2.35, 2.35], "Si": [2.24, 2.24, 2.25, 2.48, 2.48, 2.49]}, "largest_move_of_a_host_atom_Å": 0.27, "the_cell's_moment_μB": 1, "moment_on_the_guest_μB": 0.37, "highest_filled_orbital": {"eV": 1.94, "percent_on_the_guest": 26}, "lowest_empty_orbital": {"eV": 3.35, "percent_on_the_guest": 21}}, "-1": {"nearest_atoms_Å": {"C": [2.2, 2.21, 2.21, 2.36, 2.36, 2.37], "Si": [2.26, 2.27, 2.27, 2.4, 2.4, 2.42]}, "largest_move_of_a_host_atom_Å": 0.28, "the_cell's_moment_μB": 0, "highest_filled_orbital": {"eV": 2.08, "percent_on_the_guest": 25}, "lowest_empty_orbital": {"eV": 3.78, "percent_on_the_guest": 1}}}}}, "structure": {"host": {"relaxed_in": "r²SCAN", "relaxed_by": "our DFT code", "cell": {"a": 3.078, "c": 10.077}, "sites": [["Si", "2a", 0, 0, 0], ["Si", "2b", "1/3", "2/3", 0.2501], ["C", "2a", 0, 0, 0.1874], ["C", "2b", "1/3", "2/3", 0.4381]], "starting_structure": "a calculated one from the Alexandria database"}, "defect_in_r²SCAN": {"supercell_vectors_Å": [[0.0, 0.0, 10.077], [9.233, 5.331, 0.0], [0.0, 10.662, 0.0]], "the_16_nearest_atoms_from_the_guest_by_charge_Å": {"+5": [["C", 1.72, 0.95, 0.08], ["C", -1.72, 0.95, 0.07], ["C", 0.0, -2.09, 0.13], ["C", 0.0, -0.07, -2.23], ["C", 0.0, -0.14, 2.6], ["Si", 0.0, -1.8, 1.95], ["Si", -1.69, 0.91, -1.85], ["Si", 1.69, 0.9, -1.85], ["Si", 0.0, -1.99, -1.86], ["Si", -1.57, 2.68, 0.74], ["Si", 1.57, 2.68, 0.74], ["Si", -3.14, -0.07, 0.74], ["Si", 3.14, -0.07, 0.74], ["Si", -1.7, -2.88, 0.62], ["Si", 1.71, -2.88, 0.62], ["C", 0.0, 3.47, 0.1]], "+4": [["C", 1.77, 0.89, -0.21], ["C", -1.76, 0.89, -0.21], ["C", 0.01, -2.17, -0.15], ["C", 0.01, -0.18, 2.37], ["Si", 0.01, -1.87, 1.67], ["C", 0.0, -0.13, -2.52], ["Si", -1.64, 0.82, -2.09], ["Si", 1.65, 0.81, -2.09], ["Si", 0.01, -1.99, -2.08], ["Si", -1.57, 2.6, 0.48], ["Si", 1.58, 2.59, 0.48], ["Si", -3.14, -0.13, 0.48], ["Si", 3.15, -0.13, 0.48], ["Si", -1.68, -2.94, 0.35], ["C", 0.01, 3.4, -0.16], ["Si", 0.01, 1.66, 2.98]], "+3, not settled": [["C", 1.3, 0.75, 1.21], ["C", -1.85, 0.73, 0.94], ["C", -0.29, -1.96, 0.94], ["Si", 1.41, 0.81, -1.6], ["C", 1.24, -1.09, -1.65], ["C", -0.32, 1.61, -1.65], ["Si", -2.01, 0.79, -1.09], ["Si", -0.32, -2.13, -1.09], ["Si", -0.33, 1.77, 1.72], ["Si", 1.37, -1.17, 1.72], ["C", -1.82, -1.05, -1.6], ["Si", -1.89, -1.09, 1.62], ["Si", -0.29, 3.41, -0.96], ["Si", 2.81, -1.95, -0.96], ["C", -0.28, 3.43, 0.93], ["C", 2.83, -1.96, 0.93]], "+2": [["C", 1.4, 0.8, 1.24], ["C", -1.78, 0.78, 1.02], ["C", -0.21, -1.94, 1.02], ["Si", 1.51, 0.87, -1.46], ["Si", -1.9, 0.87, -1.03], ["Si", -0.2, -2.09, -1.03], ["C", -0.2, 1.7, -1.62], ["C", 1.37, -1.03, -1.62], ["Si", -0.18, 1.79, 1.73], ["Si", 1.47, -1.06, 1.73], ["C", -1.71, -0.99, -1.55], ["Si", -1.8, -1.04, 1.67], ["Si", -0.18, 3.46, -0.92], ["Si", 2.91, -1.89, -0.92], ["C", -0.18, 3.47, 0.97], ["C", 2.92, -1.9, 0.97]], "+1, not settled": [["C", 1.47, 0.85, 1.26], ["C", -1.76, 0.81, 1.07], ["C", -0.18, -1.93, 1.06], ["Si", 1.58, 0.91, -1.36], ["Si", -1.85, 0.89, -0.98], ["Si", -0.15, -2.05, -0.98], ["C", -0.13, 1.74, -1.6], ["C", 1.45, -0.98, -1.6], ["C", -1.68, -0.97, -1.54], ["Si", -0.1, 1.8, 1.71], ["Si", 1.51, -0.99, 1.71], ["Si", -1.75, -1.01, 1.69], ["Si", -0.11, 3.49, -0.91], ["Si", 2.97, -1.85, -0.91], ["C", -0.13, 3.5, 0.98], ["C", 2.97, -1.86, 0.98]], "0": [["C", 1.68, 0.97, 1.02], ["C", -0.03, -1.96, 1.01], ["C", -1.71, 0.96, 1.01], ["Si", 1.75, 1.01, -0.99], ["Si", -0.02, -2.04, -0.97], ["Si", -1.78, 1.01, -0.97], ["C", 0.0, 1.81, -1.54], ["C", 1.57, -0.9, -1.54], ["C", -1.57, -0.91, -1.53], ["Si", 1.59, -0.91, 1.63], ["Si", 0.0, 1.83, 1.63], ["Si", -1.6, -0.92, 1.64], ["Si", -0.01, 3.56, -0.91], ["Si", 3.08, -1.79, -0.91], ["Si", -3.09, -1.79, -0.9], ["C", 3.09, -1.79, 0.98]], "-1": [["C", -1.74, 0.99, 0.93], ["C", -0.03, -2.01, 0.93], ["C", 1.74, 1.01, 0.93], ["Si", -1.78, 1.02, -0.98], ["Si", -0.03, -2.05, -0.98], ["Si", 1.78, 1.02, -0.98], ["C", 0.0, 1.8, -1.55], ["C", 1.57, -0.89, -1.55], ["C", -1.56, -0.91, -1.55], ["Si", 1.54, -0.88, 1.6], ["Si", 0.01, 1.78, 1.61], ["Si", -1.55, -0.9, 1.61], ["Si", 0.0, 3.55, -0.92], ["Si", 3.07, -1.78, -0.92], ["Si", -3.08, -1.78, -0.92], ["C", 3.07, -1.78, 0.96]]}}}, "notes": {"on all the methods": ["Charges from +5 to −1 were calculated, in a supercell of 96 atoms whose images lie 10.1 Å apart. There, at one mean-value k-point, away from Γ, VASP relaxed 125 defect structures with PBEsol, and then, with r²SCAN, the best at each charge that the defect held. A relaxation stops, often at its first step in the second functional, once it is predicted to gain under 4 meV more in the first or 8 meV in the second (16 after its first step), and that gain is counted. One that runs out of steps may have up to 50 meV left. The size correction (after Kumagai and Oba) uses a static permittivity of 9.8 to 10.4 by axis. Of the structures in PBEsol, 84 began from random places, at charges of +5, +4, +3, +2, +1, 0 and −1. Where PBEsol left other forms near the best there, the lowest few were relaxed in r²SCAN too. That stage found no clearly lower state that is counted. Since the first supercell's size can decide between close structures, two more of them, at charges of 0 and −1, were relaxed in r²SCAN in a larger one too. No clearly lower state came of that. After all that, four more structures were supplied, since other runs of ours suggested a lower state or a further stable charge. At +5 and +4 there were two from a separate search of ours for the same defect, in r²SCAN and HSE06, whose moves of the atoms were copied from a wider supercell. At +5 and +4 there were two that we had reached by relaxations, at this charge or others, from a structure that our searches by DFT had found for another guest in this crystal. Each was relaxed in r²SCAN in the first supercell and, if it was sound there, in the larger one, which decides. That lowered r²SCAN's own state by 0.58 eV at +5 and 0.37 eV at +4. Each form that we had reached so was also tried in PBEsol at any nearby charge where it seemed promising, and only the best were supplied.", "But for what was supplied, only its likeliest places and some random ones were calculated, so a lower one may have been missed.", "A guest that takes a host atom's site, and leaves that atom between the others, can count as this defect too, but the search often misses such forms. The values aren't compared with those of the two as separate defects, which may cost less.", "At a charge of +4 it has in effect taken one Si's site in the first supercell, so the atom without a site is the host's.", "At a charge of +5 it has pushed one Si so far that it may have taken that atom's site, and left that atom as the interstitial. The two may then cost less apart.", "Only the nearest neighbours are listed, so longer bonds may be left out.", "Every value leaves out spin–orbit coupling, which in r²SCAN hardly changes the host's gap. It is strong in the 5d shell of Ta, so any level or spin that involves that shell is less sure.", "The host was relaxed with its symmetry kept. On a coarser k-mesh that both codes took, VASP's gap with the supercell's PAW files differs from our DFT code's in HSE06 by +0.004 eV (+0.1%), and in DD-RSH-CAM by +0.027 eV (+0.8%).", "DD-RSH-CAM's share of exact exchange comes from the electronic permittivity in r²SCAN, and wasn't made self-consistent. Fitted to the screening in the random-phase approximation on r²SCAN's bands, its inverse range is 1.45 Å⁻¹.", "The search can still miss a lower structure. In 91 settled defects of a random sample, twelve further random starting structures at each charge that they held lowered the least energy at some Fermi level by over 0.1 eV in 11, in r²SCAN's first supercell. The median of those falls was 0.4 eV (17% of the gap), and the largest 1.9 eV. Counting unstable charges too, 27 of 424 states fell by over 0.1 eV. This record's values include no such further random structures.", "To scale any error here, 0.1 eV is 3.2% of this crystal's gap in HSE06. The tests and other runs of ours that the methods' notes cite mostly used earlier builds of the programs."], "on r²SCAN": ["Aligned by the mean electrostatic potential, HSE06's valence-band top lies 0.48 eV below r²SCAN's, and its conduction-band bottom 0.05 eV above r²SCAN's, whose gap is 2.61 eV with the supercell's settings. Unless it is said below, a deep level stays put while those edges move, so its depth changes by that edge's shift.", "With r²SCAN, VASP also relaxed the states that are stable or nearly so in a larger supercell, of 184 atoms whose images lie 13.0 Å apart, and corrected them likewise. That changed their energies by −0.11 eV at +5, −0.14 eV at +4, −0.09 eV at +3, −0.07 eV at +2, −0.08 eV at +1, −0.03 eV at 0 and −0.08 eV at −1. The results include those changes, while the structures and the relaxation that follows a capture are the first cell's. Any other charge takes the change of the nearest one that was repeated. Counting from the valence-band top, the first cell alone gave (+5/+4) at 0.28 eV; (+4/+3) at 0.69 eV; (+3/+2) at 1.12 eV; (+2/+1) at 1.75 eV; (+1/0) at 2.44 eV; (0/−1) at 2.87 eV.", "At a charge of +3, it has 5 C at 1.93 to 2.33 Å and 1 Si at 2.28 Å. At a charge of +2, with one unpaired electron and 61% of the atoms' spin on one Ta, it has 5 C at 2.04 to 2.36 Å and 3 Si at 2.27 to 2.33 Å. At a charge of +4, with one unpaired electron and 78% of the atoms' spin on one Ta, it has 4 C at 1.99 to 2.38 Å, and one Si atom has moved 2.1 Å away from it. At a charge of +1, it has 6 C at 2.12 to 2.47 Å and 5 Si at 2.27 to 2.48 Å. At a charge of +5, it has 4 C at 1.97 to 2.23 Å, and one Si atom has moved 2.1 Å away from it.", "From its element at 0 K, whatever else that would form, it costs 0.98 eV less.", "At a charge of +1 the defect can capture a hole from the valence-band top, which frees 1.75 eV. The atoms then move, by 1.1 amu^½ Å in mass-weighted distance, and give 0.33 eV to phonons, so the emission peaks at 1.42 eV. Of that relaxation, 0.10 eV is the correction for the cell's size, mostly for the ions' polarisation beyond it. The motion and its forces are only those within the cell. By the forces that set off that motion, the phonons' mean energy is 90 meV, and so the Huang–Rhys factor is 3.6. That makes the band 0.40 eV wide at half its height in the cold, and 0.42 eV at 300 K. The two states' parabolas cross 1.5 eV up, which is the classical barrier to capture without light. Any error in HSE06's gap passes into these energies. Stiff modes rule the phonons' mean energy, so the Huang–Rhys factor is a lower bound. This isn't the light of a transition within Ta's own d or f shells, which wasn't calculated. In our tests of an earlier version of this method in GaN, emission peaks were 0.15 to 0.9 eV too low, or 4 to 26% of its gap.", "Where Ta has a partly filled d or f shell, its levels are less sure, since r²SCAN misplaces such a shell. The spin isn't settled, since in the first supercell, with two unpaired electrons the charge of +3 lies only about 0.13 eV higher than with none; and with two unpaired electrons the charge of +1 lies only about 0.14 eV higher than with none. That near the valence-band top, and at so high a charge, (+5/+4) may not lie in the gap at all, given the error of the correction for the cell's size. At a charge of +5 the correction for the cell's size is 5.0 eV. It takes the charge as a point, and hasn't been tested here at so high a charge, so what rests on that state is less sure than usual.", "The size correction reaches 5.0 eV in the first supercell, so the energy at a charge of +5, +4 and +3 is less sure. The level (+5/+4) lies inside r²SCAN's own valence band, and would leave the gap if it moved with that edge to HSE06's. Its structure at a charge of 0 and −1 isn't described here, and may differ by bonds that are broken or made. HSE06 often makes so wide a gap too narrow, by a few tenths of an eV or, in the widest, by over 2 eV, so levels may lie further from one edge or both than is given, and one just inside the true gap may be missed. The edges' error also passes into the formation energies of charged states, and of those with a shallow or localised carrier.", "The chemical potentials rest on energies at 0 K in r²SCAN, by our DFT code, of the elements, the host and any competing phases, each relaxed within its symmetry and searched for lower magnetic states in small cells. Those phases were picked from lists of known and predicted crystals by earlier calculations and learned potentials' estimates, so one may have been missed. Unmeasured cells that seem to be only the host with a little of the guest weren't counted.", "The potentials depend on a compound of which our lists have no measured structure. If it isn't really so stable, the defect would usually cost less."], "on HSE06": ["Our DFT code then relaxed the perfect cell and 14 of the defect's structures in HSE06, on the same lattice. The perfect cell's atoms hardly moved. The valence-band top and the gap of 3.14 eV are HSE06's by our DFT code for the crystal's own cell, whose atoms were relaxed likewise, but on a k-mesh and with its symmetry kept. That hardly changed the gap.", "At each structure's end our DFT code searched for a lower electronic state, with the net spin free. The atoms were held in that search, so it can miss a state that is lower only once they have moved. For the states that count it found none more than 0.03 eV lower.", "Last, this hybrid relaxed the defect straight from each supplied structure. At +5 and +4 that gave the state that counts, whose gain on relaxing is from there.", "With r²SCAN, VASP also relaxed the states that are stable or nearly so in a larger supercell, of 184 atoms whose images lie 13.0 Å apart, and corrected them likewise. That changed their energies by −0.11 eV at +5, −0.14 eV at +4, −0.09 eV at +3, −0.07 eV at +2, −0.08 eV at +1, −0.03 eV at 0 and −0.08 eV at −1. HSE06 wasn't run in that cell, and its energies at those charges are given the same changes. Any other charge takes the change of the nearest one that was repeated.", "As the Fermi level rises through the gap, the defect's charge goes from +5 to +4, then +3, then +2, then +1, then 0, then −1. (+5/+4) lies 0.16 eV above the valence-band top and 2.98 eV below the conduction-band bottom. (+4/+3) lies 0.56 eV above the valence-band top and 2.58 eV below the conduction-band bottom. (+3/+2) lies 1.11 eV above the valence-band top and 2.03 eV below the conduction-band bottom. (+2/+1) lies 1.66 eV above the valence-band top and 1.47 eV below the conduction-band bottom. (+1/0) lies 2.36 eV above the valence-band top and 0.78 eV below the conduction-band bottom. (0/−1) lies 2.71 eV above the valence-band top and 0.42 eV below the conduction-band bottom.", "Counting from the valence-band top, the study from r²SCAN's energies, in the same gap, has (+5/+4) at 0.25 eV; (+4/+3) at 0.74 eV; (+3/+2) at 1.14 eV; (+2/+1) at 1.75 eV; (+1/0) at 2.48 eV; (0/−1) at 2.82 eV.", "At a charge of +3, it has 5 C at 1.92 to 2.32 Å and 1 Si at 2.27 Å. At a charge of +4, with one unpaired electron and 53% of the atoms' spin on one Ta, it has 4 C at 1.98 to 2.38 Å, and one Si atom has moved 2.1 Å away from it. At a charge of +2, with one unpaired electron and 38% of the atoms' spin on one Ta, it has 5 C at 2.03 to 2.34 Å and 3 Si at 2.27 to 2.33 Å. At a charge of +5, it has 4 C at 1.95 to 2.21 Å, and one Si atom has moved 2.1 Å away from it. At a charge of +1, it has 6 C at 2.11 to 2.44 Å and 5 Si at 2.26 to 2.50 Å.", "The defect's own relaxation in HSE06 gained 0.01 eV at +5, 0.01 eV at +4, 0.01 eV at +3, 0.01 eV at +2, 0.02 eV at +1, 0.01 eV at 0 and 0.01 eV at −1.", "At a charge of +1 the defect can capture a hole from the valence-band top, which frees 1.66 eV. The atoms then move, by 1.2 amu^½ Å in mass-weighted distance, and give 0.32 eV to phonons, so the emission peaks at 1.34 eV. Of that relaxation, 0.10 eV is the correction for the cell's size, mostly for the ions' polarisation beyond it. The motion and its forces are only those within the cell. By the forces that set off that motion, the phonons' mean energy is 89 meV, and so the Huang–Rhys factor is 3.6. That makes the band 0.40 eV wide at half its height in the cold, and 0.41 eV at 300 K. The two states' parabolas cross 1.4 eV up, which is the classical barrier to capture without light. Any error in HSE06's gap passes into these energies. Stiff modes rule the phonons' mean energy, so the Huang–Rhys factor is a lower bound. This isn't the light of a transition within Ta's own d or f shells, which wasn't calculated. This hybrid's light, as it's calculated here, wasn't checked against measurement.", "Where Ta has a partly filled d or f shell, its levels are less sure, since its starting structures and spins come mostly from semilocal functionals, and a hybrid too can misplace such a shell. That near the valence-band top, and at so high a charge, (+5/+4) may not lie in the gap at all, given the error of the correction for the cell's size. At a charge of +5 the correction for the cell's size is 4.3 eV. It takes the charge as a point, and hasn't been tested here at so high a charge, so what rests on that state is less sure than usual.", "HSE06 often makes so wide a gap too narrow, by a few tenths of an eV or, in the widest, by over 2 eV, so levels may lie further from one edge or both than is given, and one just inside the true gap may be missed."], "on DD-RSH-CAM": ["Our DFT code then relaxed the perfect cell and 14 of the defect's structures in DD-RSH-CAM, on the same lattice. The perfect cell's atoms hardly moved. The valence-band top and the gap of 3.34 eV are DD-RSH-CAM's by our DFT code for the crystal's own cell, whose atoms were relaxed likewise, but on a k-mesh and with its symmetry kept. That hardly changed the gap. DD-RSH-CAM's share of exact exchange falls from 100% at short range to 15% at long range, which is the inverse of the crystal's electronic permittivity, and is half way between at 0.3 Å.", "At each structure's end our DFT code searched for a lower electronic state, with the net spin free. The atoms were held in that search, so it can miss a state that is lower only once they have moved. For the states that count it found none more than 0.03 eV lower.", "Last, this hybrid relaxed the defect straight from each supplied structure. At +5 and +4 that gave the state that counts, whose gain on relaxing is from there.", "With r²SCAN, VASP also relaxed the states that are stable or nearly so in a larger supercell, of 184 atoms whose images lie 13.0 Å apart, and corrected them likewise. That changed their energies by −0.11 eV at +5, −0.14 eV at +4, −0.09 eV at +3, −0.07 eV at +2, −0.08 eV at +1, −0.03 eV at 0 and −0.08 eV at −1. DD-RSH-CAM wasn't run in that cell, and its energies at those charges are given the same changes. Any other charge takes the change of the nearest one that was repeated.", "As the Fermi level rises through the gap, the defect's charge goes from +5 to +4, then +3, then +2, then +1, then 0, then −1. (+5/+4) lies 0.28 eV above the valence-band top and 3.06 eV below the conduction-band bottom. (+4/+3) lies 0.71 eV above the valence-band top and 2.62 eV below the conduction-band bottom. (+3/+2) lies 1.22 eV above the valence-band top and 2.12 eV below the conduction-band bottom. (+2/+1) lies 1.78 eV above the valence-band top and 1.56 eV below the conduction-band bottom. (+1/0) lies 2.47 eV above the valence-band top and 0.87 eV below the conduction-band bottom. (0/−1) lies 2.83 eV above the valence-band top and 0.50 eV below the conduction-band bottom.", "Counting from the valence-band top, the study from r²SCAN's energies, in HSE06's gap of 3.1 eV, has (+5/+4) at 0.25 eV; (+4/+3) at 0.74 eV; (+3/+2) at 1.14 eV; (+2/+1) at 1.75 eV; (+1/0) at 2.48 eV; (0/−1) at 2.82 eV. That puts (+5/+4) 2.89 eV, (+4/+3) 2.40 eV, (+3/+2) 2.00 eV, (+2/+1) 1.39 eV, (+1/0) 0.66 eV and (0/−1) 0.32 eV below HSE06's conduction-band bottom.", "At a charge of +3, it has 5 C at 1.92 to 2.32 Å and 1 Si at 2.27 Å. At a charge of +4, with one unpaired electron and 53% of the atoms' spin on one Ta, it has 4 C at 1.98 to 2.38 Å, and one Si atom has moved 2.1 Å away from it. At a charge of +2, with one unpaired electron and 39% of the atoms' spin on one Ta, it has 5 C at 2.03 to 2.34 Å and 3 Si at 2.27 to 2.33 Å. At a charge of +5, it has 4 C at 1.95 to 2.21 Å, and one Si atom has moved 2.1 Å away from it. At a charge of +1, it has 6 C at 2.11 to 2.44 Å and 5 Si at 2.27 to 2.50 Å.", "The defect's own relaxation in DD-RSH-CAM gained 0.01 eV at +5, 0.01 eV at +4, 0.01 eV at +3, 0.01 eV at +2, 0.02 eV at +1, 0.01 eV at 0 and 0.01 eV at −1.", "At a charge of +1 the defect can capture a hole from the valence-band top, which frees 1.78 eV. The atoms then move, by 1.2 amu^½ Å in mass-weighted distance, and give 0.32 eV to phonons, so the emission peaks at 1.46 eV. Of that relaxation, 0.11 eV is the correction for the cell's size, mostly for the ions' polarisation beyond it. The motion and its forces are only those within the cell. By the forces that set off that motion, the phonons' mean energy is 89 meV, and so the Huang–Rhys factor is 3.6. That makes the band 0.40 eV wide at half its height in the cold, and 0.41 eV at 300 K. The two states' parabolas cross 1.7 eV up, which is the classical barrier to capture without light. Any error in DD-RSH-CAM's gap passes into these energies. Stiff modes rule the phonons' mean energy, so the Huang–Rhys factor is a lower bound. This isn't the light of a transition within Ta's own d or f shells, which wasn't calculated. This hybrid's light, as it's calculated here, wasn't checked against measurement.", "Where Ta has a partly filled d or f shell, its levels are less sure, since its starting structures and spins come mostly from semilocal functionals, and a hybrid too can misplace such a shell. That near the valence-band top, and at so high a charge, (+5/+4) may not lie in the gap at all, given the error of the correction for the cell's size. At a charge of +5 the correction for the cell's size is 4.4 eV. It takes the charge as a point, and hasn't been tested here at so high a charge, so what rests on that state is less sure than usual."]}, "run_times": ["HSE06 single point, with a search for lower states, in our DFT code (96 atoms): 147 s on 8 vCPUs (AMD EPYC).", "HSE06 relaxation, with a search for lower states, in our DFT code (96 atoms): 65 s on 8 vCPUs (AMD EPYC).", "HSE06 band edges of the host in our DFT code, 2 runs (8 atoms): 6 to 9 s each on 16 vCPUs (AMD EPYC).", "HSE06 relaxation of the host's own cell in our DFT code (8 atoms): 11 s on 8 vCPUs (AMD EPYC).", "HSE06 relaxation, with a search for lower states, in our DFT code, 10 runs (97 atoms): 14 to 35 s each on one H200.", "DD-RSH-CAM single point, with a search for lower states, in our DFT code (96 atoms): 237 s on 8 vCPUs (AMD EPYC).", "DD-RSH-CAM relaxation, with a search for lower states, in our DFT code (96 atoms): 75 s on 8 vCPUs (AMD EPYC).", "DD-RSH-CAM band edges of the host in our DFT code, 2 runs (8 atoms): 7 to 9 s each on 16 vCPUs (AMD EPYC).", "DD-RSH-CAM relaxation of the host's own cell in our DFT code (8 atoms): 19 s on 8 vCPUs (AMD EPYC).", "DD-RSH-CAM relaxation, with a search for lower states, in our DFT code, 10 runs (97 atoms): 22 to 44 s each on one H200.", "HSE06 relaxation, with a search for lower states, in our DFT code, 4 runs (97 atoms): 13 to 23 s each on one H100.", "HSE06 single point, with a search for lower states, in our DFT code (97 atoms): 14 s on one H200.", "DD-RSH-CAM relaxation, with a search for lower states, in our DFT code, 4 runs (97 atoms): 20 to 30 s each on one H100.", "DD-RSH-CAM single point, with a search for lower states, in our DFT code (97 atoms): 22 s on one H200.", "HSE06 single point of a reference in our DFT code (1 atoms): 18 s on 8 vCPUs (AMD EPYC).", "r²SCAN single point, with a search for lower states, in our DFT code, 8 runs (96 to 97 atoms): 39 to 119 s each on 8 vCPUs (AMD EPYC, AMD EPYC 9755, Intel Xeon).", "r²SCAN single point of a reference in our DFT code (1 atoms): 4 s on 8 vCPUs (AMD EPYC).", "G₀W₀ of the host in our DFT code (8 atoms): 7 s on 16 vCPUs (AMD EPYC).", "G₀W₀ of a doped supercell in our DFT code, 4 runs (97 atoms): 40 to 113 s each on 16 vCPUs (AMD EPYC, AMD EPYC 9755, Intel Xeon)."]}